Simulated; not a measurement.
{"formula": "Fe2(SeO3)3", "space_group": "P6_3/m", "property": "an error bar on a formation energy", "method": {"name": "BEEF-vdW's ensemble, starting from the crystal as relaxed in r²SCAN+U (U = 2.5 eV on Fe)", "program": "VASP 6.6.1", "settings": {"compare": "elements"}, "run_in": "BEEF-vdW", "as_run": ["Energies in BEEF-vdW, by VASP. Each spread is one standard deviation over its ensemble of functionals, with the structures and densities held.", "The crystal was relaxed again in BEEF-vdW, from its ground state's magnetic order, and its volume grew by 7.5%."], "by_quantity": ["formation energy: BEEF-vdW, with its ensemble's spread"], "in_general": "The crystal, its elements and competing phases are relaxed in BEEF-vdW, which has an ensemble of variants (Wellendorff et al., 2012). All variants are GGAs with the same dispersion, so their spread misses shared errors. Of our 124 nonmagnetic compounds, 65% had a measured enthalpy within one spread. BEEF-vdW's formation enthalpies averaged 0.18 eV per atom too shallow for insulators, 0.12 for carbides, nitrides and borides, and about right for intermetallics. VASP gives the energies, their parts, forces and stresses, and ASE makes the ensemble's members from the parts. Our own scripts step the structures to their minima, take differences between phases, and work out the members' spread and shares."}, "notes": ["Energies in BEEF-vdW, by VASP. Each spread is one standard deviation over its ensemble of functionals, with the structures and densities held.", "It wasn't set against any competing phase.", "BEEF-vdW is run without the Hubbard U that the ground state had on Fe, so a partly filled shell's gap may shrink or close.", "All the ensemble's functionals are GGAs, so its spread leaves out what a U or exact exchange would do to d or f electrons with moments. Our 124 test compounds had no moments."], "structure": {"cell": {"a": 7.942, "c": 7.371}, "sites": [["Fe", "4f", "1/3", "2/3", 0.0467], ["Se", "6h", 0.3056, 0.0331, 0.25], ["O", "6h", 0.1203, 0.5221, 0.25], ["O", "12i", 0.1781, 0.7599, 0.5706]], "relaxed_in": "r²SCAN+U (U = 2.5 eV on Fe)", "starting_structure": "a measured one from the Crystallography Open Database"}, "values": {"formation_energy_in_BEEF-vdW_in_eV_per_atom": -0.923, "spread_of_the_formation_energy_over_BEEF-vdW's_ensemble_in_eV_per_atom": 0.159}, "notes_on_the_results": {"notes": ["The crystal was relaxed again in BEEF-vdW, from its ground state's magnetic order, and its volume grew by 7.5%.", "Formation energy: −0.923 eV per atom, with a spread of 0.159, from ferromagnetic bcc Fe (space group Im-3m), trigonal Se (space group P3_121) and O₂ molecules."], "on_the_method": {"uncertainty_of_the_calculation": {"formation energy": "0.16 eV per atom"}}}, "run_times": {"this_calculation": ["VASP, BEEF-vdW single point, 2 runs (28 atoms, spin-polarised): 2.9 min (3×3×3 k-mesh, light settings) and 4.9 min (4×4×4 k-mesh) on 32 vCPUs (AMD EPYC).", "The learned potential PET-OMat, finite-difference Hessian to precondition DFT's relaxation (28 atoms): 8 s on 4 vCPUs (Intel Xeon).", "VASP, BEEF-vdW relaxation (28 atoms, 3×3×3 k-mesh, spin-polarised, 5 steps): 16 min on 32 vCPUs (AMD EPYC).", "VASP, BEEF-vdW single point with its error ensemble (28 atoms, 4×4×4 k-mesh, spin-polarised): 5.6 min on 32 vCPUs (AMD EPYC).", "VASP, BEEF-vdW single point with its error ensemble, 3 runs: from 14 s (3 atoms, 288 k-points) to 4.4 min (2 atoms, 1 k-point, spin-polarised) on 16 vCPUs (AMD EPYC), summing to 5.2 min.", "Together these used 17 vCPU-hours."]}}